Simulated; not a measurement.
{"formula": "TlErSe2", "space_group": "R-3m", "property": "band gap", "method": {"name": "HSE06, without phonons or spin–orbit coupling, but for the values that name the coupling", "program": "our DFT code", "known_error": "In our tests on six semiconductors with 4f electrons in the core, HSE06's gap was narrower than the measured one, mostly an edge of absorption, by 0.35 eV on average and by up to 0.6."}, "notes": ["HSE06's band edges were sought on its k-mesh, at points where the ground state's bands lie at or near their edges, and where its own levels pointed to a narrower gap. So a place that symmetry doesn't fix is usually taken from those bands, and is only rough.", "Real 4f levels can lie within the gap, and absorb light below it.", "Coordinates of k are in the reciprocal axes of the conventional cell.", "The remaining notes are on the crystal's structure and ground state.", "Er is calculated as trivalent, with its 4f electrons held in the core, so their moment and levels are left out. Its PAW file is pslibrary's, regenerated with an added f projector that was set by agreement with VASP.", "The ground state's values with spin–orbit coupling are our DFT code's without it, plus the changes that VASP finds in r²SCAN, since our DFT code can't add it with our PAW files that hold 4f electrons in the core."], "caution": "The crystal's structure or ground state is in some doubt; see the notes after the results.", "structure": {"cell": {"a": 4.091, "c": 23.101}, "sites": [["Tl", "3a", 0, 0, 0], ["Er", "3b", 0, 0, 0.5], ["Se", "6c", 0, 0, 0.2346]], "relaxed_in": "r²SCAN+rVV10", "starting_structure": "a calculated one from the Materials Project"}, "values": {"band_gap_eV": 1.63, "gap_type": "indirect", "valence_top_at": "zone-boundary point k = (0, 0, 1.5)", "conduction_bottom_at": "near k = (0, 0.46, 1.06)", "least_direct_gap_eV": 2.54, "least_direct_gap_at": "zone-boundary point k = (0, 0, 1.5)", "band_gap_with_spin_orbit_eV": 1.5, "least_direct_gap_with_spin_orbit_eV": 2.38}, "ground_state": {"method": "r²SCAN+rVV10", "program": "our DFT code", "energy_above_hull_meV_per_atom": 0, "band_gap_eV": 1.38, "band_gap_with_spin_orbit_eV": 1.25, "magnetic_order_without_4f_moments": "none"}, "notes_on_the_results": {"notes": ["The gap with spin–orbit coupling is HSE06's, less the 0.13 eV that the coupling takes from the gap in VASP's r²SCAN on this structure. That is only an estimate, and may be too wide, since VASP's band edges weren't searched for. The least direct gap with it is estimated in the same way. The coupling can't be added in our DFT code, since our PAW files with 4f electrons in the core are only scalar-relativistic.", "The remaining notes are on the crystal's structure and ground state.", "The ground state's band edges weren't searched for again with spin–orbit coupling, so its gap with that may be too wide."]}, "run_times": {"this_property": ["Our DFT code, HSE06 single point with band energies (4 atoms, 196 k-points, bands at 5 k-points): 58 s on 16 vCPUs (AMD EPYC)."]}}